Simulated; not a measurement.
{"formula": "BaZn3V2O8(OH)2", "space_group": "R-3m", "property": "point defect", "of": {"defect": "O vacancy", "site": ["O", "18h", 0.1607, 0.8393, 0.562]}, "method": {"name": "DD-RSH-CAM supercell at one k-point, with the atoms held where r²SCAN left them after a search in PBEsol, and corrected for its size", "program": "Our DFT code for the hybrid's energies, with VASP 6.6.1 for the search and the defect's orbitals, our DFT code for the band gap and the permittivities, and pydefect 0.10.1 for the correction", "known_error": "Seven anion vacancies' levels were 0.2 eV from measured ones on average. Those checks against measurement, and any on this hybrid's levels in the notes, took its energies from VASP, and weren't repeated with our DFT code's, which are used here."}, "notes": ["Only the nearest neighbours are listed, so longer bonds may be left out.", "The remaining notes are on the crystal's structure and ground state.", "In our tests on thirteen oxides of pentavalent V, the gap in r²SCAN was from 13% narrower than the measured one to 30% wider, and more often wider."], "caution": "Some of these results are doubtful; see the notes after them.", "structure": {"cell": {"a": 5.941, "c": 20.941}, "sites": [["Ba", "3a", 0, 0, 0], ["Zn", "9d", 0.5, 0, 0.5], ["V", "6c", 0, 0, 0.4121], ["O", "6c", 0, 0, 0.2102], ["O", "6c", 0, 0, 0.3326], ["O", "18h", 0.1607, 0.8393, 0.562], ["H", "6c", 0, 0, 0.2577]], "relaxed_in": "r²SCAN", "starting_structure": "a measured one from the Crystallography Open Database"}, "values": {"host_band_gap_eV": 6.67, "stable_charges": null, "transition_levels": [{"charges": "+2/+1", "above_valence_band_eV": 3.82, "below_conduction_band_eV": 2.85}, {"charges": "+1/-1", "above_valence_band_eV": null, "below_conduction_band_eV": null}]}, "ground_state": {"method": "r²SCAN", "program": "our DFT code", "energy_above_hull_meV_per_atom": 0, "magnetic_order": "none"}, "notes_on_the_results": {"notes": ["By its imaginary polar vibration the perfect crystal would distort at 0 K, and these numbers are for the undistorted form.", "Charges from +2 to −2 were calculated, in a supercell of 72 atoms whose images lie 9.8 Å apart. There, at one mean-value k-point, away from Γ, VASP relaxed twelve defect structures with PBEsol, and then, with r²SCAN, the best at each charge that the defect held. A relaxation stops, often at its first step in the second functional, once it is predicted to gain under 4 meV more in the first or 8 meV in the second, and that gain is counted. One that runs out of steps may have up to 50 meV left. The size correction (after Kumagai and Oba) uses a static permittivity taken as 12 to 54 by axis. In our DFT code's perturbation theory with r²SCAN a polar vibration is imaginary, at 21i cm⁻¹, so the crystal has no static permittivity of its own, and that vibration is taken as real and very soft. Of three sites it is on the one that is lowest at a charge of +2, by 0.01 and 1.62 eV in PBEsol. Its other charges were started only there, and on another site its levels may differ.", "VASP then ran DD-RSH-CAM on five of the defect's structures and on the perfect cell, with the atoms held. Those are the states that were stable in r²SCAN or might become so, and the hybrid hasn't tested any other charge. The valence-band top is the perfect cell's highest level, moved by r²SCAN's step from its k-point to the true top, and the gap of 6.7 eV is DD-RSH-CAM's by our DFT code. DD-RSH-CAM's share of exact exchange falls from 100% at short range to 26% at long range, which is the inverse of the crystal's electronic permittivity, and is half way between at 0.3 Å. Where a band edge is made of d levels whose shell isn't full, DD-RSH-CAM's gap can be far too wide: by 1 to 3 eV in the monoxides from MnO to NiO (Liu et al., 2020, J. Phys.: Condens. Matter 32, 015502). In our tests it is 0.7 eV too wide in TiO₂, whose shell is empty, and in LiCoO₂, whose cobalt has no moment, it is 6.5 eV where HSE06 gives 4.2. Our DFT code then ran each of VASP's DD-RSH-CAM supercells again, with its own PAW files, starting from VASP's spins, and sought no other spin. The hybrid's energies and forces, the potentials for its size corrections and the perfect cell's levels are all our DFT code's. VASP's runs give only the shapes and heights of the defect's orbitals, which decide whether a state counts, and the atoms' shares of the spin.", "The study in r²SCAN has these doubts. At a charge of −1, but for the move of the conduction-band bottom to HSE06's, electrons are bound hardly more deeply than in the perfect crystal, if at all, and may lie on the host. So that charge isn't counted. Whether a charge more negative than +1 is stable isn't known, since that turns on an energy that this method can't give. The hybrid ran only on its structures, so a level beside a charge of −1 isn't settled here either.", "At a charge of 0 it was run only without spin, between two states that have spin. So a lower state there may have been missed, and the level that skips it isn't settled.", "As the Fermi level rises through the gap, the defect's charge seems to go from +2 to +1, then −1. (+2/+1) lies 3.82 eV above the valence-band top and 2.85 eV below the conduction-band bottom. (+1/−1) isn't settled, and came out 4.75 eV above the valence-band top and 1.92 eV below the conduction-band bottom. It takes more than one electron at once (negative U), and there the charge 0 lies 1.06 eV higher.", "Counting from the valence-band top, the study from r²SCAN's energies, in HSE06's gap of 4.7 eV, has (+2/+1) at 3.07 eV; (+1/−1) at 3.36 eV. That puts (+2/+1) 1.59 eV and (+1/−1) 1.29 eV below HSE06's conduction-band bottom. Not all of that study's levels are settled.", "At a charge of +2, one O atom nearby moves 1.4 Å, to lie between two empty sites, and then has 2 V at 1.82 to 1.86 Å and 1 Zn at 2.19 Å, while 2 other O atoms move 0.9 to 1.2 Å towards the site. At a charge of +1, with one unpaired electron and 91% of the atoms' spin on one V, one O atom nearby moves 1.5 Å, to lie between two empty sites, and then has 2 V at 1.84 to 1.89 Å and 1 Zn at 2.14 Å, while 2 other O atoms move 0.9 to 1.0 Å towards the site. At a charge of −1, with one unpaired electron and 86% of the atoms' spin on one V, one Zn atom nearby moves 1.1 Å towards the site, and then has 3 O at 2.04 to 2.11 Å.", "At a charge of +1, DD-RSH-CAM leaves a force of 2.2 eV/Å, net of any in the perfect cell, on an atom, so that state might gain up to some tenths of an eV by relaxing."]}, "run_times": {"this_property": ["Our DFT code, r²SCAN DFPT permittivity and Born charges with their ground state (18 atoms, 50 k-points, further k-points of its own for the field's response): 11 s on 16 vCPUs (AMD EPYC).", "Our DFT code, RPA@r²SCAN dielectric matrix at one q-point with its ground state (18 atoms, 4 k-points, 890 empty bands, 150 eV screening cutoff): 17 s on 16 vCPUs (AMD EPYC).", "Our DFT code, DD-RSH-CAM single point (18 atoms, 25 k-points): 24 s on 16 vCPUs (AMD EPYC).", "Our DFT code, DD-RSH-CAM's screened stand-in single point with band energies (18 atoms, 25 k-points, bands at 3 k-points): 29 s on 16 vCPUs (AMD EPYC).", "Our DFT code, r²SCAN single point (18 atoms, 50 k-points): 10 s on 4 vCPUs (AMD EPYC).", "Our DFT code, HSE06 single point with band energies (18 atoms, 25 k-points, bands at 3 k-points): 56 s on 16 vCPUs (AMD EPYC).", "Our DFT code, r²SCAN single point with band energies (18 atoms, 108 k-points, bands at 4 k-points): 11 s on 4 vCPUs (AMD EPYC).", "Our DFT code, r²SCAN DFPT Γ-point phonons, permittivity and Born charges with their ground state (18 atoms, 50 k-points, further k-points of its own for the field's response): 32 s on 16 vCPUs (AMD EPYC).", "pydefect, finite-size charge corrections, 22 runs: 2 to 4 s each on 4 vCPUs, summing to 62 s.", "Our DFT code, DD-RSH-CAM single point of a supercell, 6 runs (1 k-point): from 2.5 min (71 atoms) to 21 min (71 atoms, spin-polarised) on 4 vCPUs (Intel Xeon), summing to 46 min.", "Its runs, timed or not, include those on the perfect crystal, and the semilocal search for the defect's structures."]}}